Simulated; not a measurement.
{"subject": "InAs with N on 3.12% of the As sites (5.6×10²⁰ cm⁻³)", "series": ["Dopants on 3.12% of the As sites of InAs (5.6×10²⁰ cm⁻³)", "N on As in InAs"], "host": {"name": "InAs", "space_group": "F-43m", "conventional_vectors_ang": {"a": [6.082, 0.0, 0.0], "b": [0.0, 6.082, 0.0], "c": [0.0, 0.0, 6.082]}, "about": "Its lattice was relaxed beforehand in our DFT code, with r²SCAN+rVV10.", "conduction_edge_at": "Γ", "valence_edge_at": "Γ"}, "cell": {"about": "One neutral dopant in a periodic cell with the undoped lattice, so the dopants form an ordered array, all of them substitutional, with no pairs, clusters or compensating defects. It doesn't show whether so much can be dissolved, or how much of it would be active in a real sample. In particular, one neutral dopant can't form a negative DX centre by taking another's electron.", "formula": "In32As31N", "nearest_dopants_apart_ang": 12.2, "vectors_ang": [[12.165, 0.0, 0.0], [0.0, 12.165, 0.0], [0.0, 0.0, 12.165]]}, "structure": {"method": "r²SCAN in VASP 6.6.1 (our patched build), on a k-mesh of 3×3×3, through Γ, with our own optimiser. PBEsol first relaxed 6 starts with no symmetry in a cell of 64 atoms: the dopant on its site, with its neighbours moved out or in, with a bond broken in either of two ways, and shaken. r²SCAN then relaxed the lowest few there, each with the symmetry that it nearly had, and the best once more with no symmetry and a bond stretched. A form with less symmetry is taken only if it's lower by about 0.03 eV. In r²SCAN, a dopant whose valence differs from the replaced atom's began with a moment, and unless one is given lost it, or was lower without it. A hybrid's own relaxation, which wasn't run, might trap a carrier that this leaves free.", "site": "As site, beside 4 In", "point_group": "-43m", "keeps_the_site's_symmetry": true, "dopant's_move_ang": 0.0, "bonds_ang": ["In 2.260", "In 2.260", "In 2.260", "In 2.260"], "the_replaced_atom's_bonds_ang": ["In 2.634", "In 2.634", "In 2.634", "In 2.634"], "atoms_near_the_dopant_ang": ["N 0.000 0.000 0.000", "In -1.305 -1.305 -1.305", "In -1.305 1.305 1.305", "In 1.305 -1.305 1.305", "In 1.305 1.305 -1.305", "As -0.008 2.967 2.967", "As 0.008 -2.967 2.967", "As 2.967 -0.008 2.967", "As 2.967 2.967 -0.008", "As 2.967 -2.967 0.008", "As -2.967 0.008 2.967", "As -2.967 2.967 0.008", "As 0.008 2.967 -2.967", "As -0.008 -2.967 -2.967", "As 2.967 0.008 -2.967", "As -2.967 -0.008 -2.967", "As -2.967 -2.967 -0.008"]}, "lattice_strain": {"method": "r²SCAN in VASP 6.6.1 (our patched build): the doped cell's stress, less the undoped cell's and corrected for the plane waves' cutoff and the forces left on its atoms, over the host's stiffness. This is the strain that would free the cell, to first order, averaged over the dopant's orientations. It includes the free carriers' own effect. The bands below are at the undoped lattice, and the gap's further change is the undoped host's under this strain, in r²SCAN.", "known_error": "Against measured lattices, for 17 dopants in Si, Ge, diamond, GaAs, GaSb and two oxides, the median error in the strain over the dopants' density was 0.25 Å³, or 9%, with every sign right, which passed our check. In those oxides, Nb's in SrTiO₃ was 1% too large, and Sn's in In₂O₃ 37% too small. It has no layered host.", "mean_linear_strain_percent": -0.578, "linear_strain_over_the_dopants'_density_ang3": -10.41, "gap's_further_change_eV": 0.095}, "bands": {"method": "Each method is a self-consistent run in VASP 6.6.1 (our patched build) on the structure above, with a Gaussian smearing of 0.08 eV and no spin–orbit coupling. Our own script unfolds its orbitals by projecting them on the host's Bloch states. A doped cell's band edge is where most of the weight of the host's edge state has gone, so the dopant's own states may lie in the gap beyond it. Where the dopant splits degenerate states, an edge or valley is the mean of those that fold onto one k-point of the cell. Changes are from the same cell with no dopant, and an edge's own shift is against the mean potential at the cores of the host's atoms beyond the dopant's neighbours. A share on an atom is that of the weight within all the atoms' spheres. Carriers count as free where over half of their orbital (or 35%, if that gives a whole number of them) lies on the host's few states nearest the edge, or nearly all on its nearest dozen, and the edge itself holds some. Two filled orbitals that share one such state evenly count as one. The plane waves reach 430 eV, with the PAW files As_GW, In_d_GW and N_GW. The array folds host states near the conduction edge onto each other, and the dopant's self-consistent potential mixes them. The scattering potential is the root-mean-square matrix element between those that first become nearly level, about 1.27 eV from the edge and 0.90 Å⁻¹ apart, times the cell's volume. Where a second band is nearly level at the same wavevector, the mean includes the element with it too, which may be zero by symmetry. In the Born approximation the rate of scattering between them goes as its square. It isn't a mobility, and says nothing of scattering between other states. It's left out where the dopant mixes them strongly with further levels.", "known_error": "For 11 isovalent dopants in tetrahedral hosts and In₂O₃, HSE06's change of gap, with the lattice free, always had the measured sign, and a median error of 0.02 eV, or 18% (15 to 34% in the meta-GGAs). It missed our check on the differences between one host's dopants. In our tests on F in ZnO and Al in Si, a cutoff of 620 eV with finer grids moved the meta-GGAs' change of gap, Fermi level and mass by at most 1%. For Al in 54 atoms of Si, a finer k-mesh moved HSE06's by 3%, 1% and under 1%. The array's shape matters. For 147 dopants in two shapes of cell, scaled to one concentration, r²SCAN's change of gap differed by a median of 0.012 eV (28% of it), and for one in ten by over 0.04 eV, or more than its own size. ", "HSE06, a screened hybrid": {"k_mesh": "2×2×2, shifted off Γ", "spin": "It was run without spin.", "outcome": "It gives no free carriers.", "undoped_gap_eV": 0.385, "gap_change_eV": -0.275, "conduction_edge": {"shift_eV": -0.304, "weight_kept_percent": 86, "on_the_dopant_percent": 2.8, "split_between": [{"shift_eV": -0.304, "weight_percent": 85}, {"shift_eV": 0.946, "weight_percent": 10}]}, "valence_edge": {"shift_eV": -0.029, "weight_kept_percent": 96, "on_the_dopant_percent": 1.3}, "gap_between_the_cell's_filled_and_empty_bands_at_the_k_points_run_eV": 0.11, "conduction_band_at_the_level_that_one_electron_for_each_dopant_would_reach": {"slope_over_the_undoped_band's": 0.95, "at_each_pair_of_k_points": [0.96, 0.96, 0.97, 0.91], "with_only_the_seven_nearest_put_down_to_the_array": 0.92, "with_the_array's_own_slowing": 0.92, "weight_kept_percent": 76, "on_the_dopant_percent": 2.0, "mostly_in_its_shell": "s", "on_the_replaced_atom_when_undoped_percent": 1.2}, "scattering_potential_for_electrons_eV_ang3": 350.0}, "r²SCAN, a meta-GGA": {"k_mesh": "6×6×6, shifted off Γ", "spin": "It was run without spin.", "outcome": "It adds no carriers of its own, but the cell has no gap, and so is a semimetal.", "gap_change_eV": -0.275, "conduction_edge": {"shift_eV": -0.304, "weight_kept_percent": 84, "on_the_dopant_percent": 2.7, "split_between": [{"shift_eV": -0.304, "weight_percent": 84}, {"shift_eV": 0.886, "weight_percent": 11}]}, "valence_edge": {"shift_eV": -0.029, "weight_kept_percent": 95, "on_the_dopant_percent": 1.4}, "gap_between_the_cell's_filled_and_empty_bands_at_the_k_points_run_eV": 0.0, "conduction_band_at_the_level_that_one_electron_for_each_dopant_would_reach": {"slope_over_the_undoped_band's": 0.96, "at_each_pair_of_k_points": [0.96, 0.96, 0.96], "with_only_the_seven_nearest_put_down_to_the_array": 0.94, "with_the_array's_own_slowing": 0.99, "weight_kept_percent": 77, "on_the_dopant_percent": 1.1, "mostly_in_its_shell": "s", "on_the_replaced_atom_when_undoped_percent": 1.0}, "scattering_potential_for_electrons_eV_ang3": 360.0, "notes": ["The conduction edge has fallen below the valence edge, so the gap is inverted."]}, "TASK, a meta-GGA made for band gaps": {"k_mesh": "6×6×6, shifted off Γ", "spin": "It was run without spin.", "outcome": "It gives no free carriers.", "gap_change_eV": -0.32, "conduction_edge": {"shift_eV": -0.35, "weight_kept_percent": 82, "on_the_dopant_percent": 3.5, "split_between": [{"shift_eV": -0.35, "weight_percent": 82}, {"shift_eV": 0.857, "weight_percent": 12}]}, "valence_edge": {"shift_eV": -0.03, "weight_kept_percent": 96, "on_the_dopant_percent": 1.3}, "conduction_band_at_the_level_that_one_electron_for_each_dopant_would_reach": {"slope_over_the_undoped_band's": 0.94, "at_each_pair_of_k_points": [0.95, 0.95, 0.95, 0.92], "with_only_the_seven_nearest_put_down_to_the_array": 0.91, "with_the_array's_own_slowing": 0.9, "weight_kept_percent": 73, "on_the_dopant_percent": 2.3, "mostly_in_its_shell": "s", "on_the_replaced_atom_when_undoped_percent": 1.3}}, "LAK, a meta-GGA made for gaps and bonding": {"k_mesh": "6×6×6, shifted off Γ", "spin": "It was run without spin.", "outcome": "It gives no free carriers.", "gap_change_eV": -0.326, "conduction_edge": {"shift_eV": -0.35, "weight_kept_percent": 80, "on_the_dopant_percent": 3.2, "split_between": [{"shift_eV": -0.35, "weight_percent": 80}, {"shift_eV": 0.765, "weight_percent": 14}]}, "valence_edge": {"shift_eV": -0.024, "weight_kept_percent": 96, "on_the_dopant_percent": 1.3}, "conduction_band_at_the_level_that_one_electron_for_each_dopant_would_reach": {"slope_over_the_undoped_band's": 0.95, "at_each_pair_of_k_points": [0.95, 0.95, 0.95], "with_only_the_seven_nearest_put_down_to_the_array": 0.93, "with_the_array's_own_slowing": 0.98, "weight_kept_percent": 74, "on_the_dopant_percent": 1.2, "mostly_in_its_shell": "s", "on_the_replaced_atom_when_undoped_percent": 1.1}}}, "run_times": ["PBEsol relaxation of a doped cell in VASP, 6 runs (64 atoms): 207 to 400 s each on 16 vCPUs (AMD EPYC, Intel Xeon).", "r²SCAN relaxation of a doped cell in VASP, 2 runs (64 atoms): 454 to 4,504 s each on 32 vCPUs (AMD EPYC).", "r²SCAN stress of the doped cell in VASP (64 atoms): 2,976 s on 32 vCPUs (AMD EPYC).", "r²SCAN stress of the undoped cell in VASP (64 atoms): 1,606 s on 32 vCPUs (AMD EPYC).", "r²SCAN bands of the doped cell in VASP (64 atoms): 1,791 s on 32 vCPUs (AMD EPYC).", "r²SCAN bands of the undoped cell in VASP (64 atoms): 1,331 s on 32 vCPUs (AMD EPYC).", "TASK bands of the doped cell in VASP (64 atoms): 1,079 s on 32 vCPUs (AMD EPYC).", "TASK bands of the undoped cell in VASP (64 atoms): 1,703 s on 32 vCPUs (AMD EPYC).", "LAK bands of the doped cell in VASP (64 atoms): 2,972 s on 32 vCPUs (AMD EPYC).", "LAK bands of the undoped cell in VASP (64 atoms): 2,315 s on 32 vCPUs (AMD EPYC).", "HSE06 bands of the doped cell in VASP (64 atoms): 6,558 s on 32 vCPUs (AMD EPYC).", "HSE06 bands of the undoped cell in VASP (64 atoms): 8,520 s on 32 vCPUs (AMD EPYC)."]}